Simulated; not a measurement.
{"formula": "Ba2MnWO6", "space_group": "Fm-3m", "property": "Bader charges", "method": {"name": "r²SCAN+U (U = 1.7 eV on Mn and 3 eV on W), with Bader's analysis of the density", "program": "our DFT code", "known_error": "In our tests on over 100 crystals, our DFT code's and VASP's mean charges of an element differed by 0.01 e in the median, and by about 0.3 e at most, in perchlorates, where our DFT code's match a calculation with all the electrons."}, "notes": ["A Bader charge is not an oxidation state: in a salt it's usually smaller, and in an alloy it also counts how the atoms share the space.", "Our own script averages the atoms' charges, and gives any maximum of the density on a bond between two like atoms of a non-metal or metalloid to those atoms.", "The values leave out spin–orbit coupling.", "The remaining notes are on the crystal's structure and ground state.", "In our tests on oxides of divalent Mn or Ni, the gap in r²SCAN with a U was mostly too narrow, by up to 1.8 eV.", "r²SCAN+U can choose the wrong magnetic order, or give one to a crystal that really has none."], "values": {"mean_charges_e": {"Ba": 1.6, "Mn": 1.56, "W": 3.16, "O": -1.32}, "mean_basin_volumes_Å3": {"Ba": 21.7, "Mn": 9.5, "W": 8.4, "O": 12.9}}, "structure": {"cell": {"a": 8.222}, "sites": [["Ba", "8c", 0.25, 0.25, 0.25], ["Mn", "4a", 0, 0, 0], ["W", "4b", 0.5, 0.5, 0.5], ["O", "24e", 0.2656, 0, 0]], "relaxed_in": "r²SCAN+U (U = 1.7 eV on Mn and 3 eV on W)", "starting_structure": "a calculated one from the Materials Project"}, "ground_state": {"method": "r²SCAN+U", "program": "our DFT code", "energy_above_hull_meV_per_atom": 0, "magnetic_order": "antiferromagnetic"}, "run_times": {"this_property": ["Our DFT code, r²SCAN+U single point with Bader charges (20 atoms, 256 k-points, spin-polarised): 25 s on 16 vCPUs (AMD EPYC)."]}}